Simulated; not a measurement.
{"formula": "WMo2Te4Se2", "space_group": "P3m1", "property": "a calculation that gave no result", "of": {"calculation": "an absorption spectrum with spin–orbit coupling", "settings": {"gap": "HSE06", "wavelength": 589, "thickness": 500}}, "method": {"name": "an absorption spectrum with spin–orbit coupling, for the crystal as relaxed in r²SCAN+rVV10", "program": "dft"}, "notes": ["The remaining notes are on the crystal's structure and ground state.", "The ground state's two gaps alone don't show whether spin–orbit coupling has inverted the bands.", "With spin–orbit coupling a gap in r²SCAN+rVV10 is usually too narrow, unless the bands are inverted, so it needn't be nearer the real one than the gap without."], "caution": "The crystal's structure or ground state is in some doubt; see the notes after the results.", "structure": {"cell": {"a": 3.457, "c": 21.456}, "sites": [["W", "1a", 0, 0, 0], ["Mo", "1a", 0, 0, 0.3676], ["Mo", "1b", "1/3", "2/3", 0.6838], ["Te", "1b", "1/3", "2/3", 0.0854], ["Te", "1b", "1/3", "2/3", 0.2825], ["Te", "1b", "1/3", "2/3", 0.4528], ["Te", "1b", "1/3", "2/3", 0.9146], ["Se", "1a", 0, 0, 0.6088], ["Se", "1a", 0, 0, 0.7589]], "relaxed_in": "r²SCAN+rVV10", "starting_structure": "a calculated one from the Alexandria database"}, "ground_state": {"method": "r²SCAN+rVV10", "program": "dft", "energy_above_hull_meV_per_atom": 66, "magnetic_order": "none"}, "notes_on_the_results": {"notes": ["The script that sets up and analyses its runs stopped with an error, which tells nothing about the crystal or the program.", "The remaining notes are on the crystal's structure and ground state.", "Another structure of this formula, one from the Materials Project in space group P3m1 too but with its atoms arranged differently, lies 24 meV per atom below the crystal.", "In r²SCAN+rVV10, a gap as narrow as this crystal's is often half the real one, or less."]}, "run_times": {"this_calculation": ["r²SCAN single point, 2 runs (9 atoms): 12 s (98 k-points) and 15 s (225 k-points) on 4 vCPUs (AMD EPYC).", "r²SCAN single point with band energies, 2 runs (9 atoms, 144 k-points): 12 s (bands at 10 k-points) and 29 s (bands at 78 k-points) on 4 vCPUs (AMD EPYC).", "r²SCAN+SOC single point with band energies (9 atoms, 144 k-points, with a search for the band edges over many further k-points): 54 s on 16 vCPUs (AMD EPYC).", "r²SCAN+SOC ground state and band symmetries (9 atoms, 128 k-points): 48 s on 16 vCPUs (AMD EPYC).", "r²SCAN+SOC single point with independent-particle optics (9 atoms, 225 k-points, 6,075-point k-mesh for the optics, 252 bands): 17 min on 16 vCPUs (AMD EPYC).", "r²SCAN single point with independent-particle optics (9 atoms, 225 k-points, 6,075-point k-mesh for the optics, 126 bands): 1.9 min on 16 vCPUs (AMD EPYC).", "Together these used 5.5 vCPU-hours."]}}